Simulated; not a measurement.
{"formula": "C6H7NS", "space_group": "P-1", "property": "band gap", "method": {"name": "HSE06, without phonons or spin–orbit coupling, but for the values that name the coupling", "program": "dft", "known_error": ""}, "notes": ["HSE06's band edges were sought on its k-mesh, at points where the ground state's bands lie at or near their edges, and where its own levels pointed to a narrower gap. So a place that symmetry doesn't fix is usually taken from those bands, and is only rough.", "Coordinates of k are in the reciprocal axes of the conventional cell."], "values": {"band_gap_eV": 3.25, "gap_type": "indirect", "valence_top_at": "zone-boundary point k = (0.5, 0, 0.5)", "conduction_bottom_at": "near k = (−0.01, 0.36, 0.12)", "least_direct_gap_eV": 3.31, "least_direct_gap_at": "near k = (−0.01, 0.36, 0.12)", "band_gap_with_spin_orbit_eV": 3.25}, "structure": {"cell": {"a": 7.473, "b": 8.832, "c": 9.074, "alpha": 87.68, "beta": 81.03, "gamma": 89.68}, "sites": [["C", "2i", 0.0532, 0.0073, 0.2941], ["C", "2i", 0.0769, 0.8117, 0.0656], ["C", "2i", 0.0902, 0.1407, 0.8695], ["C", "2i", 0.111, 0.0376, 0.7519], ["C", "2i", 0.1852, 0.5809, 0.3859], ["C", "2i", 0.208, 0.6055, 0.5294], ["C", "2i", 0.2172, 0.9563, 0.2261], ["C", "2i", 0.2341, 0.4412, 0.3182], ["C", "2i", 0.2918, 0.5244, 0.7691], ["C", "2i", 0.3057, 0.3312, 0.4117], ["C", "2i", 0.3243, 0.3607, 0.5552], ["C", "2i", 0.4061, 0.8041, 0.0426], ["H", "2i", 0.0508, 0.0839, 0.3845], ["H", "2i", 0.0945, 0.7345, 0.975], ["H", "2i", 0.126, 0.67, 0.3239], ["H", "2i", 0.1607, 0.5041, 0.8389], ["H", "2i", 0.1771, 0.7125, 0.5822], ["H", "2i", 0.2064, 0.1818, 0.9137], ["H", "2i", 0.3447, 0.9865, 0.2602], ["H", "2i", 0.3325, 0.6418, 0.776], ["H", "2i", 0.3488, 0.2217, 0.3701], ["H", "2i", 0.3774, 0.2766, 0.6273], ["H", "2i", 0.3942, 0.45, 0.8056], ["H", "2i", 0.4044, 0.6804, 0.0491], ["H", "2i", 0.4324, 0.8438, 0.9257], ["H", "2i", 0.5089, 0.8477, 0.1026], ["N", "2i", 0.2297, 0.8604, 0.1121], ["N", "2i", 0.2773, 0.4965, 0.6137], ["S", "2i", 0.2105, 0.4098, 0.1388], ["S", "2i", 0.3165, 0.973, 0.6701]], "relaxed_in": "r²SCAN+rVV10", "starting_structure": "a measured one from the Crystallography Open Database"}, "ground_state": {"method": "r²SCAN+rVV10", "program": "dft", "energy_above_hull_meV_per_atom": 179, "band_gap_eV": 2.48, "magnetic_order": "none"}, "notes_on_the_results": {"notes": ["Spin–orbit coupling doesn't change the gap in r²SCAN on this structure, and so is taken not to change HSE06's.", "The remaining notes are on the crystal's structure and ground state.", "Its volume ends 7% smaller than in the measured structure from which it began. The calculation leaves out thermal and zero-point expansion.", "Another structure of this formula, in space group P2_1/c, made of separate C₆H₇NS molecules whose atoms are bonded differently, lies 42 meV per atom below the crystal."]}, "run_times": {"this_property": ["HSE06 single point with band energies (60 atoms, 3×3×3 k-mesh, bands at 8 k-points): 48 s on 32 vCPUs (Intel Xeon).", "r²SCAN single point, 2 runs (60 atoms): 8 s (3×3×3 k-mesh) and 23 s (72 k-points) on 16 vCPUs (Intel Xeon).", "r²SCAN single point with band energies, 4 runs (60 atoms, 3×3×3 k-mesh): from 12 s (bands at 15 k-points) to 26 s (bands at 45 k-points) on 16 vCPUs (Intel Xeon), summing to 81 s.", "r²SCAN+SOC single point with band energies (60 atoms, 3×3×3 k-mesh, with a search for the band edges over many further k-points): 32 s on 16 vCPUs (Intel Xeon).", "Together these used 64 vCPU-minutes.", "Of these, the runs added for a study of the band edges with spin–orbit coupling (methods run: r²SCAN, r²SCAN+SOC) used 38 vCPU-minutes.", "A calculation may also rest on runs that weren't added for it."]}}